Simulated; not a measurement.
{"formula": "RbNa3Li12Si4O16", "space_group": "I4/m", "property": "band gap", "method": {"name": "HSE06, without phonons or spin–orbit coupling, but for the values that name the coupling", "program": "dft"}, "notes": ["HSE06's band edges were sought on its k-mesh, at points where the ground state's bands lie at or near their edges, and where its own levels pointed to a narrower gap. So a place that symmetry doesn't fix is usually taken from those bands, and is only rough.", "Coordinates of k are in the reciprocal axes of the conventional cell."], "values": {"band_gap_eV": 6.59, "gap_type": "indirect", "valence_top_at": "near k = (0, 0, 0.35)", "conduction_bottom_at": "Γ", "least_direct_gap_eV": 6.69, "least_direct_gap_at": "Γ", "band_gap_with_spin_orbit_eV": 6.59}, "structure": {"cell": {"a": 10.843, "c": 6.285}, "sites": [["Rb", "2a", 0, 0, 0], ["Na", "2b", 0, 0, 0.5], ["Na", "4d", 0, 0.5, 0.25], ["Li", "8h", 0.0733, 0.2851, 0], ["Li", "16i", 0.1071, 0.7658, 0.256], ["Si", "8h", 0.2197, 0.5748, 0], ["O", "8h", 0.1067, 0.6739, 0], ["O", "8h", 0.161, 0.4347, 0], ["O", "16i", 0.084, 0.1964, 0.2837]], "relaxed_in": "r²SCAN", "starting_structure": "a calculated one from the Materials Project"}, "ground_state": {"method": "r²SCAN", "program": "dft", "energy_above_hull_meV_per_atom": 0, "band_gap_eV": 5.59, "magnetic_order": "none"}, "notes_on_the_results": {"notes": ["Spin–orbit coupling doesn't change the gap in r²SCAN on this structure, and so is taken not to change HSE06's."], "on_the_method": {"known_error": "In our tests on 19 crystals other than halides to which it gave over 6 eV, HSE06 missed the measured gap, mostly an edge of absorption, by 0.65 eV on average, and was usually too narrow."}}, "run_times": {"this_property": ["HSE06 single point with band energies (36 atoms, 3×3×3 k-mesh, bands at 5 k-points): 33 s on 16 vCPUs (AMD EPYC).", "r²SCAN+SOC single point with band energies (36 atoms, 32 k-points, with a search for the band edges over many further k-points): 21 s on 16 vCPUs (AMD EPYC).", "Together these used 14 vCPU-minutes.", "Of these, the runs added for a study of the band edges with spin–orbit coupling (methods run: r²SCAN+SOC) used 5.6 vCPU-minutes.", "A calculation may also rest on runs that weren't added for it."]}}